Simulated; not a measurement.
{"formula": "CsMgSbTe3", "space_group": "P2_1/m", "property": "orbital make-up of the electronic states", "method": {"name": "r²SCAN+rVV10, with Löwdin's projections of the states", "program": "our DFT code", "known_error": "In our tests on 61 crystals, our DFT code and VASP agreed within 0.05 eV on a centre and 1 point on a share nine times in ten, but another choice of orbitals often changes a share by 10 to 60% of itself, and typically moves a centre by 0.1 eV, or by 0.3 for an early metal's d and 0.7 for a metal's p."}, "notes": ["Our DFT code projects the states on free atoms' orbitals, made orthogonal by Löwdin's method, and our own script averages over energy, so counts and shares are approximate.", "A shell's centre is the mean energy of the middle 80% of its filled states, over all its element's atoms, and its marks are the means around their 10% and 90% points. Its count includes its share of the bonds, so a formally empty shell has one too.", "Energies are from the valence-band top, and states are counted down to −17 eV. A shell may have gaps between its marks, so its centre is a mean and needn't be a level. Weight in a distant band can pull a mark far out, and the centre too.", "The shares of the highest filled and the lowest empty state are means over any states that are degenerate with them. Those within 0.3 eV can differ, since a flatter band nearby can outweigh that state.", "The rest of the states lies in shells that aren't named, such as most elements' outer s, or in no orbital, as between the atoms. Most metals' empty p shells aren't projected on, so their neighbours' counts and shares take in part of that weight.", "The empty d shell of Cs isn't projected on, so the other atoms' shares take in part of that weight.", "These states are calculated without spin–orbit coupling, which would split Cs 5p, Sb 5p and Te 5p.", "The remaining notes are on the crystal's structure and ground state.", "The gap in r²SCAN+rVV10 is typically 20 to 30% too narrow, by our tests.", "With spin–orbit coupling a gap in r²SCAN+rVV10 is usually too narrow, so it needn't be nearer the real one than the gap without."], "values": {"filled_shells": {"Cs 5p": {"electrons_per_atom": 6.0, "centre_eV": -8.62, "lower_mark_eV": -8.8, "upper_mark_eV": -8.5}, "Sb 5s": {"electrons_per_atom": 1.9, "centre_eV": -8.29, "lower_mark_eV": -11.8, "upper_mark_eV": -1.2}, "Sb 5p": {"electrons_per_atom": 2.7, "centre_eV": null, "lower_mark_eV": null, "upper_mark_eV": -1.8}, "Te 5s": {"electrons_per_atom": 1.9, "centre_eV": -10.42, "lower_mark_eV": -11.5, "upper_mark_eV": -7.5}, "Te 5p": {"electrons_per_atom": 4.8, "centre_eV": -1.8, "lower_mark_eV": -3.9, "upper_mark_eV": -0.6}}, "shares_within_0.3_eV_of_the_valence_band_top_percent": {"Te 5p": 80, "Sb 5s": 13, "Sb 5p": 2, "the rest": 4}, "shares_within_0.3_eV_of_the_conduction_band_bottom_percent": {"Sb 5p": 56, "Te 5p": 26, "Te 5s": 9, "the rest": 9}, "shares_of_the_highest_filled_state_percent": {"Te 5p": 82, "Sb 5s": 13, "Sb 5p": 2, "the rest": 4}, "shares_of_the_lowest_empty_state_percent": {"Sb 5p": 58, "Te 5p": 19, "Te 5s": 11, "the rest": 11}}, "structure": {"cell": {"a": 10.095, "b": 4.515, "c": 10.939, "beta": 110.26}, "sites": [["Cs", "2e", 0.2166, 0.25, 0.2525], ["Mg", "2e", 0.0871, 0.25, 0.6156], ["Sb", "2e", 0.67, 0.25, 0.1206], ["Te", "2e", 0.1216, 0.25, 0.8801], ["Te", "2e", 0.529, 0.25, 0.8453], ["Te", "2e", 0.7952, 0.25, 0.4597]], "relaxed_in": "r²SCAN+rVV10", "starting_structure": "a calculated one from the Alexandria database"}, "ground_state": {"method": "r²SCAN+rVV10", "program": "our DFT code", "energy_above_hull_meV_per_atom": 18, "magnetic_order": "none"}, "notes_on_the_results": {"notes": ["Part of Sb 5p lies far down, among the s bands, which pull its lower mark down to −8.6 eV, and can pull its centre too, which comes out at −3.45 eV, so neither is given as a value.", "The highest energy at which Cs 5p holds most of the states is −8.44 eV, with no empty range between that and the next filled states."]}, "run_times": {"this_property": ["Our DFT code, r²SCAN+rVV10 single point with density of states (12 atoms, 54 k-points, 432-point k-mesh for the density of states): 79 s on 16 vCPUs (Intel Xeon)."]}}